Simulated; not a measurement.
{"formula": "SrAg2GaGe", "space_group": "Imm2", "property": "electric field gradients and quadrupole couplings", "method": {"name": "r²SCAN", "program": "dft", "known_error": "In our tests on 74 crystals, 83 quadrupole couplings of various elements lay typically 10% from the measured ones, and within 25% four times in five, though small ones can be far off."}, "notes": ["The gradients are for atoms at rest. Vzz is the tensor's principal value of largest size. A coupling is the size of eQVzz/h, for the isotope's tabulated quadrupole moment Q (Stone, IAEA, INDC(NDS)-0833, 2021). A site's number counts its element's sites in the structure's order."], "caution": "Some of these results are doubtful; see the notes after them.", "values": {"sites": {"Sr": {"Vzz_1e21_V_per_m2": 2.4, "asymmetry": 0.86, "isotope": "87Sr", "quadrupole_coupling_size_MHz": 17.7, "highest_NQR_line_MHz": 2.77}, "Ag1": {"Vzz_1e21_V_per_m2": 7.32, "asymmetry": 0.73}, "Ag2": {"Vzz_1e21_V_per_m2": -5.36, "asymmetry": 0.59}, "Ga": {"Vzz_1e21_V_per_m2": -3.16, "asymmetry": 0.79, "Vzz_axis": "along c", "isotope": "69Ga", "quadrupole_coupling_size_MHz": 13.0, "highest_NQR_line_MHz": 7.17}, "Ge": {"Vzz_1e21_V_per_m2": 3.55, "asymmetry": 0.86, "isotope": "73Ge", "quadrupole_coupling_size_MHz": 16.8, "highest_NQR_line_MHz": 2.62}}}, "structure": {"cell": {"a": 4.254, "b": 4.525, "c": 11.326}, "sites": [["Sr", "2a", 0, 0, 0], ["Ag", "2a", 0, 0, 0.3864], ["Ag", "2b", 0, 0.5, 0.7305], ["Ga", "2b", 0, 0.5, 0.2527], ["Ge", "2a", 0, 0, 0.6158]], "relaxed_in": "r²SCAN", "starting_structure": "a calculated one from the Alexandria database"}, "ground_state": {"method": "r²SCAN", "program": "dft", "energy_above_hull_meV_per_atom": 49, "magnetic_order": "none"}, "notes_on_the_results": {"notes": ["By Löwdin's projections, Ga's p orbital along the axis of Vzz holds 0.82 electrons, and the two across it 0.76 each on average. These counts move charge from anions to cations, so they compare only between sites with like neighbours, and to about 0.03 electron. In our tests an imbalance of under 0.2 electron followed the gradient poorly.", "At Sr, Ag1, Ag2 and Ge, a coarser mesh of k-points may change the gradient by up to a quarter, or by 0.04 × 10²¹ V/m² where it is small.", "Where the asymmetry is near 1, Vzz's sign and axis say little."]}, "run_times": {"this_property": ["r²SCAN single point with electric field gradients (5 atoms, 3,600 k-points): 20 s on 16 vCPUs (AMD EPYC).", "r²SCAN single point with electric field gradients (5 atoms, 1,600 k-points): 81 s on 4 vCPUs (Intel Xeon).", "r²SCAN single point (5 atoms, 864 k-points): 52 s on 4 vCPUs (Intel Xeon).", "Together these used 14 vCPU-minutes."]}}